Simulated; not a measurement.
{"formula": "SrGd2O4", "space_group": "Pnma", "property": "lattice thermal conductivity", "of": {"temperature_K": 300}, "method": {"name": "the phonons' Boltzmann equation with three-phonon, four-phonon and isotope scattering but none by spins, and wave-like tunnelling between branches, on forces from r²SCAN", "program": "The DFT code, phono3py 4.13 and FourPhonon 1.3, with our own scripts for the force constants", "known_error": "In our test of r²SCAN near 300 K on 44 crystals that are bonded in three dimensions, it lay typically 13% above single crystals' measured values and 50% above polycrystals', and one in ten was off by a factor of 2. None of those was a metal or a magnet, or held hydrogen."}, "notes": ["The conductivity is a mean over directions, for the perfect lattice as it is at 0 K, whether or not that survives to this temperature.", "The force constants were fitted to the forces in 50 randomly displaced supercells, with Born charges found by perturbation theory with PBEsol, on the crystal as relaxed in that.", "The forces are those of its antiferromagnetic order at 0 K. Heat that the spins carry is left out, and so is their scattering of phonons. In our test at 300 K, MnF₂, MnO and MnTe, and NiO and Fe₂O₃ with a U, came out at 0.7 to 1.4 times their measured conductivities, but Cr₂O₃ at 3.4 times.", "The strongest bonds set the cubic forces' share, which says little of a loosely held atom.", "The carriers' medians are weighted by the heat that each mode carries, and that of the free path needn't be the product of the other two. These medians follow whichever modes still carry the heat, so more scattering can raise them.", "The carriers' speed along a direction is only its part that way, and the figures that name no direction are of the mean.", "Branches are counted from the lowest at each wavevector.", "The phonons' mesh has 195 wavevectors, and a listed mode's share of the heat is that of all its equivalent wavevectors together. The modes nearest Γ also stand for the longer waves that the mesh misses, so their shares, and those of the lowest frequencies, depend on the mesh.", "Tunnelling between branches is in the conductivity, and is left out of the shares of the heat and of the medians. Tunnelling isn't calculated again for any figure in grains, with one isotope or without four-phonon scattering.", "The grains' walls are taken to scatter every phonon.", "The heat capacity and the diffusivity too are the vibrations' alone.", "Wavevectors q are in the reciprocal axes of the conventional cell.", "The remaining notes are on the crystal's structure and ground state.", "The gap in r²SCAN is typically 20 to 30% too narrow, by our tests.", "r²SCAN can choose the wrong magnetic order, or give one to a crystal that really has none."], "values": {"conductivity_W_per_m_K": 3.1, "conductivity_by_axis_W_per_m_K": {"a": 2.2, "b": 5.1, "c": 2.1}, "isotopically_pure_conductivity_W_per_m_K": 3.1, "conductivity_in_100_nm_grains_W_per_m_K": 2.4, "lattice_thermal_diffusivity_mm2_per_s": 1.3, "isochoric_heat_capacity_MJ_per_m3_K": 2.35, "heat_carriers": {"median_free_path_nm": 18, "median_speed_km_per_s": 2.5, "median_lifetime_ps": 6.3, "percent_of_heat_capacity_that_carries_half_the_heat": 0.89}, "heat_carriers_along_the_best_direction": {"median_speed_km_per_s": 1.9, "median_lifetime_ps": 3.9, "percent_of_heat_capacity_that_carries_half_the_heat": 1.6}, "heat_carriers_along_the_worst_direction": {"median_speed_km_per_s": 2.0, "median_lifetime_ps": 11, "percent_of_heat_capacity_that_carries_half_the_heat": 0.18}, "frequency_below_which_heat_is_carried_cm-1": {"50%": 56, "90%": 146}, "percent_of_heat_by_frequency_cm-1": {"0 to 25": 10, "25 to 50": 33, "50 to 75": 17, "75 to 100": 13, "100 to 125": 11, "125 to 150": 7, "150 to 175": 2, "175 to 200": 1, "200 to 225": 1, "over 225": 5}, "percent_of_heat_by_branch": {"1": 16, "2": 22, "3": 13, "4": 2, "5": 5, "6": 2, "7 to 84": 40}, "modes_that_carry_the_most_heat": [{"branch": 3, "at": "q = (0, 1/13, 0)", "equivalent_wavevectors": 2, "frequency_cm-1": 44, "speed_km_per_s": 5.7, "lifetime_ps": 35, "percent_of_heat": 7.3}, {"branch": 2, "at": "q = (1/5, 1/13, 1/3)", "equivalent_wavevectors": 8, "frequency_cm-1": 40, "speed_km_per_s": 2.7, "lifetime_ps": 23, "percent_of_heat": 3.8}, {"branch": 2, "at": "q = (0, 1/13, 1/3)", "equivalent_wavevectors": 4, "frequency_cm-1": 35, "speed_km_per_s": 2.5, "lifetime_ps": 31, "percent_of_heat": 2.6}, {"branch": 2, "at": "q = (1/5, 0, 0)", "equivalent_wavevectors": 2, "frequency_cm-1": 18, "speed_km_per_s": 2.6, "lifetime_ps": 65, "percent_of_heat": 2.4}, {"branch": 3, "at": "q = (1/5, 1/13, 0)", "equivalent_wavevectors": 4, "frequency_cm-1": 51, "speed_km_per_s": 5.0, "lifetime_ps": 8.7, "percent_of_heat": 2.4}, {"branch": 1, "at": "q = (1/5, 0, 0)", "equivalent_wavevectors": 2, "frequency_cm-1": 18, "speed_km_per_s": 2.6, "lifetime_ps": 56, "percent_of_heat": 2.0}, {"branch": 2, "at": "q = (1/5, 0, 1/3)", "equivalent_wavevectors": 4, "frequency_cm-1": 32, "speed_km_per_s": 2.6, "lifetime_ps": 22, "percent_of_heat": 2.0}, {"branch": 1, "at": "q = (0, 0, 1/3)", "equivalent_wavevectors": 2, "frequency_cm-1": 24, "speed_km_per_s": 2.4, "lifetime_ps": 37, "percent_of_heat": 2.0}], "heat_capacity_weighted_anharmonic_linewidth_percent_of_frequency": 3.4, "cubic_forces_at_classical_thermal_displacements_percent_of_harmonic": 15, "four_phonon_percent_of_heat_carrying_phonons_scattering": 14, "tunnelling_percent_of_conductivity": 14}, "structure": {"cell": {"a": 10.131, "b": 3.47, "c": 12.054}, "sites": [["Sr", "4c", 0.2508, 0.25, 0.1487], ["Gd", "4c", 0.4176, 0.25, 0.3888], ["Gd", "4c", 0.4255, 0.25, 0.8875], ["O", "4c", 0.009, 0.25, 0.2841], ["O", "4c", 0.1302, 0.25, 0.5185], ["O", "4c", 0.2146, 0.25, 0.8195], ["O", "4c", 0.4273, 0.25, 0.5794]], "relaxed_in": "r²SCAN", "starting_structure": "a measured one from the Crystallography Open Database"}, "ground_state": {"method": "r²SCAN", "program": "dft", "energy_above_hull_meV_per_atom": 0, "magnetic_order": "antiferromagnetic"}, "notes_on_the_results": {"notes": ["The conductivity would be 16% higher without four-phonon scattering, and 1% lower in the relaxation-time approximation.", "Our own correction for the longest sound waves, which phono3py's mesh samples poorly, gives 13% of the conductivity.", "A separate calculation of its harmonic spectrum, by frozen waves, found no imaginary mode at its own wavevectors."]}, "run_times": {"this_property": ["Drawing of randomly displaced supercells: 2 s on 4 vCPUs (Intel Xeon).", "r²SCAN single point, 54 runs (spin-polarised): from 70 s (140 atoms, 1 k-point) to 6.9 min (140 atoms, 4 k-points) on 16 vCPUs, summing to 2.9 h.", "PBEsol single point (28 atoms, 24 k-points, spin-polarised): 39 s on 4 vCPUs (AMD EPYC).", "PBEsol single point (28 atoms, 96 k-points, spin-polarised): 86 s on 16 vCPUs (AMD EPYC).", "PBEsol relaxation (28 atoms, 24 k-points, spin-polarised, 8 steps): 3.1 min on 16 vCPUs (Intel Xeon).", "PBEsol single point with band energies, 3 runs (28 atoms, 96 k-points, spin-polarised): from 1.8 min (bands at 4 k-points) to 3.0 min (bands at 66 k-points) on 16 vCPUs, summing to 7.0 min.", "PBEsol DFPT permittivity and Born charges with their ground state (28 atoms, 24 k-points, 128-point k-mesh for the field's response in a reduced basis, spin-polarised): 8.3 min on 16 vCPUs (Intel Xeon).", "phono3py and FourPhonon, phonon Boltzmann transport with three-phonon scattering and randomly sampled four-phonon processes, after a fit of force constants to given forces (28 atoms, 195 three-phonon q-points): 7.2 min on 16 vCPUs (AMD EPYC).", "Together these used 53 vCPU-hours."]}}